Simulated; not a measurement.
{"formula": "Li2TiF6", "space_group": "P4_2/mnm", "property": "Bader charges", "method": {"name": "r²SCAN, with Bader's analysis of the density", "program": "our DFT code", "known_error": "In our tests on over 100 crystals, our DFT code's and VASP's mean charges of an element differed by 0.01 e in the median, and by about 0.3 e at most, in perchlorates, where our DFT code's match a calculation with all the electrons."}, "notes": ["A Bader charge is not an oxidation state: in a salt it's usually smaller, and in an alloy it also counts how the atoms share the space.", "Our own script averages the atoms' charges, and gives any maximum of the density on a bond between two like atoms of a non-metal or metalloid to those atoms.", "The remaining notes are on the crystal's structure and ground state.", "The gap of a halide in r²SCAN is typically 25 to 35% too narrow, by our tests."], "structure": {"cell": {"a": 4.623, "c": 8.876}, "sites": [["Li", "4e", 0, 0, 0.3384], ["Ti", "2a", 0, 0, 0], ["F", "4f", 0.2874, 0.2874, 0], ["F", "8j", 0.3056, 0.3056, 0.3452]], "relaxed_in": "r²SCAN", "starting_structure": "a measured one from the Crystallography Open Database"}, "values": {"mean_charges_e": {"Li": 0.92, "Ti": 2.56, "F": -0.73}, "mean_basin_volumes_Å3": {"Li": 3.0, "Ti": 6.5, "F": 13.7}}, "ground_state": {"method": "r²SCAN", "program": "our DFT code", "energy_above_hull_meV_per_atom": 0, "magnetic_order": "none"}, "run_times": {"this_property": ["Our DFT code, r²SCAN single point with Bader charges (18 atoms, 192 k-points): 14 s on 4 vCPUs (AMD EPYC)."]}}